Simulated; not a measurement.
{"formula": "FeRh2Ir9", "space_group": "P4/mmm", "property": "magnetic ground state among collinear orders", "method": {"name": "r²SCAN", "program": "dft", "known_error": "On metals of V to Ni other than oxides and halides in our tests, it told rightly whether a magnet has a net moment or is an antiferromagnet in 82 of 96, made strong magnets' net moments 14% too large on average, and gave moments to 13 of 22 that have no magnetic order. Its competing phases and elements may have used any of our builds. Put on one zero, their energies agreed within 0.13 meV per atom in nine of ten, but about one magnetic run in fifty ended in another state."}, "notes": ["The moments are spins alone, and a site's is that within a sphere whose radius is about 0.4 of its atom's shortest bond.", "A label such as Ir2 counts that element's sites, in the structure's order.", "The values with spin–orbit coupling rest on a further run, with no atom moved and the spins started along c. All the others leave it out.", "r²SCAN puts the magnetic metals Cr, Fe and Co too low in energy beside many of their compounds, so one that has been made can seem unstable, most of all where that element is among its competing phases.", "Plain r²SCAN's moments in the antiferromagnetic metals that we tested were about right where the measured ones are large, but 1 to 2 μB too high where those are about 2 μB or less. Plain r²SCAN also gives moments, small or large, to many metals that have no magnetic order."], "caution": "Some of these results are doubtful; see the notes after them.", "values": {"magnetic_order": "antiferromagnetic", "kind_of_order_is_decided_in_this_method": true, "net_moment_μB_per_formula_unit": 0.0, "site_moments_μB": {"Fe": [3.19, -3.19], "Ir2": [0.08, -0.08, 0.0]}, "with_spin_orbit": {"sizes_of_spin_moments_μB": {"Fe": 3.14}}, "without_it_on_the_same_k_points": {"sizes_of_spin_moments_μB": {"Fe": 3.16}}, "list_of_orders": [{"order": "the ground state's order (spins opposed in half of the Fe–Fe pairs at 3.83 Å and none at 11.45 Å)", "energy_meV_per_magnetic_atom": -78}, {"order": "spins opposed in half of the Fe–Fe pairs at 3.83 Å and all at 11.45 Å", "energy_meV_per_magnetic_atom": -71}, {"order": "spins opposed in none of the Fe–Fe pairs at 3.83 Å and all at 11.45 Å", "energy_meV_per_magnetic_atom": -28}, {"order": "parallel spins", "energy_meV_per_magnetic_atom": 0}, {"order": "spins opposed in all of the Fe–Fe pairs at 3.83 Å and none at 11.45 Å", "energy_meV_per_magnetic_atom": 50}]}, "structure": {"cell": {"a": 3.824, "c": 11.469}, "sites": [["Fe", "1a", 0, 0, 0], ["Rh", "2g", 0, 0, 0.3337], ["Ir", "1c", 0.5, 0.5, 0], ["Ir", "2e", 0, 0.5, 0.5], ["Ir", "2h", 0.5, 0.5, 0.3326], ["Ir", "4i", 0, 0.5, 0.165]], "relaxed_in": "r²SCAN", "starting_structure": "a calculated one from the Alexandria database"}, "ground_state": {"method": "r²SCAN", "program": "dft", "energy_above_hull_meV_per_atom": 22}, "notes_on_the_results": {"notes": ["By their coarse meshes of k-points, the list's energies can be several meV off.", "Spins are opposed in half of the Fe–Fe pairs at 3.82 Å and in all at 5.41 Å. The spins form alternating (100) layers, 3.8 Å apart.", "This is the lowest state found from seven collinear starts. The list's distances and energies, per Fe, are from rougher runs with fewer k-points, on the structure relaxed from parallel spins. With the two compared states relaxed and with the full k-points, this state lies 72 meV per Fe below parallel spins. The list leaves out further states, from +61 up."]}}